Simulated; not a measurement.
{"formula": "Zr3Se", "space_group": "P4_2/n", "property": "plasma frequency and Fermi velocity", "method": {"name": "r²SCAN", "program": "The DFT code and BoltzTraP2 26.3.1", "known_error": "In our tests on 28 metals, its plasma frequencies missed the measured ones by 13% in the median and were mostly too high, most of all in the magnets Fe and FeSn, at 1.7 and 2.6 times the measured."}, "notes": ["BoltzTraP2 interpolated the bands from 6960 irreducible k-points. The sums over the Fermi surface are at 300 K, without spin–orbit coupling. The plasma frequency is Drude's, unscreened. All electrons are taken to have one mean free path λ, which isn't calculated. Correlations that make electrons heavier are left out."], "values": {"plasma_frequency_eV": 1.42, "rms_fermi_velocity_1e5_m_per_s": 1.57, "resistivity_times_mean_free_path_1e-16_ohm_m2": 41.6, "lowest_plasma_frequency_eV": 1.42, "highest_plasma_frequency_eV": 1.43, "resistivity_times_mean_free_path_along_best_axis_1e-16_ohm_m2": 39.6, "resistivity_times_mean_free_path_along_worst_axis_1e-16_ohm_m2": 42.7}, "structure": {"origin_choice": 2, "cell": {"a": 10.951, "c": 5.499}, "sites": [["Zr", "8g", 0.0356, 0.5673, 0.2335], ["Zr", "8g", 0.1093, 0.2256, 0.035], ["Zr", "8g", 0.147, 0.6643, 0.7039], ["Se", "8g", 0.0437, 0.2129, 0.5399]], "relaxed_in": "r²SCAN", "starting_structure": "a calculated one from the Alexandria database"}, "ground_state": {"method": "r²SCAN", "program": "dft", "energy_above_hull_meV_per_atom": 5, "magnetic_order": "none"}, "notes_on_the_results": {"notes": ["The plasma frequency is 1.42 eV in the ab plane and 1.43 along c, with a root mean square of 1.42. On their own k-mesh, these sums have 0.65 states per eV and atom at the Fermi level.", "The resistivity times λ is 42.7 × 10⁻¹⁶ Ω m² in the ab plane and 39.6 along c, with a harmonic mean of 41.6."]}, "run_times": {"this_property": ["r²SCAN single point with band energies, 24 runs (32 atoms, 72 k-points): from 20 s (bands at 21 k-points) to 4.0 min (bands at 320 k-points) on 16 vCPUs (AMD EPYC), summing to 66 min.", "BoltzTraP2, band interpolation and Boltzmann transport, 6 runs (32 atoms, 16 bands): from 2 s (55 irreducible k-points) to 37 s (2,482 irreducible k-points) on 4 vCPUs (AMD EPYC), summing to 56 s.", "BoltzTraP2, band interpolation and Boltzmann transport (32 atoms, 16 bands, 6,960 irreducible k-points): 2.8 min on 32 vCPUs (Intel Xeon).", "Together these used 19 vCPU-hours."]}}